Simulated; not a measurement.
{"material": "amorphous SiO₂/largely crystalline HfO₂ with an oxide layer of 50% Dy and 50% Ga", "family": "dipole layers between amorphous silica and largely crystalline hafnia", "design": {"dopant": "Ga", "codopant": "Dy", "share": 50}, "added_cations_1e14_per_cm2": {"Dy": 3.63, "Ga": 3.63}, "method": "Learned potentials made this structure. NEP89 quenched the two films, and PET-MAD relaxed them, and then, with every mass set to 25 u, melted the middle of the stack at 5000 K, held it at 3200 K for 4.5 ps, cooled it to 1400 K in 9 ps and then to 100 K, and relaxed it. r²SCAN in our DFT code at 500 eV (PAW, Γ point, dipole correction) then relaxed it for up to 12 steps, towards 0.12 eV/Å. Atoms tagged 0 stayed where the potentials put them, and those tagged 2 moved as one body. The undoped stacks' and crystalline oxides' values were calculated beforehand in our DFT code, with the same PAW files. A threshold shift is the vacuum step of a blank, which is the same stack with a layer of HfO₂, less this stack's. The learned potential is poor for open 4f shells, so it melted Y in place of Dy, and only the DFT relaxation tells the two apart. There Dy is trivalent, with its 4f electrons held in the core, so their levels are left out of the gap.", "check_against_measurements": "This method missed its check: for six elements, differences between mean shifts were 0.32 V off, where 0.25 was allowed and predicting no change gives 0.44. That supports a large change's direction, and not its size. The other quantities are unchecked. Measured with Dy alone, in other stacks: about −0.25 V from a 1 nm cap, of which an unknown share reached the interface (Van Elshocht et al., Journal of Vacuum Science and Technology B 27, 209, 2009). No measured shift was compared for Ga.", "limits": "There is no silicon channel, gate metal or fixed charge, and the layer was put at the interface by hand. The potentials have no explicit long-range electrostatics. PET-MAD's energies favour large dipoles more than r²SCAN's do, so it probably exaggerates differences between layers. The slab's free faces can set its gap. The melt's height is fixed by an assumed volume for each oxide, which the added thickness mostly repeats.", "note": "This is one small glass. Its step scatters from glass to glass by 0.6 to 1.2 V, depending on the layer, so only the mean of many is a prediction. A state's shares are as our DFT code divides it among the atoms, and another division would give other shares.", "caution": "Some of these results are doubtful; see the notes after them.", "zero_of_the_shifts": "The blank only adds HfO₂ to HfO₂, which should shift nothing, yet its vacuum step lies 0.26 ± 0.05 V from that of the stack with no layer, for an unknown cause. So the zero of these shifts is unsure by about that much, and those from the blank were mostly more negative than the measured ones. This layer's mean shift is negative from the blank and positive from the stack with no layer, so the calculation doesn't show which way it moves a threshold.", "threshold_shift_of_all_cells_V": {"mean": -0.204, "standard_error": 0.069, "cells": 127, "mean_from_the_stack_with_no_layer": 0.061}, "r2SCAN": {"vacuum_step_hafnia_less_silica_eV": -0.698, "slab_gap_eV": 4.269, "highest_filled_state_shares": {"O": 0.92, "Si": 0.01, "Hf": 0.01, "Dy": 0.06, "Ga": 0.0}, "lowest_empty_state_shares": {"O": 0.51, "Si": 0.03, "Hf": 0.34, "Dy": 0.03, "Ga": 0.09}, "threshold_shift_V": -0.592, "largest_force_left_eV_per_angstrom": 0.096, "dopants": {"Dy": {"effective_coordination_number": 4.22, "oxygen_bond_angstrom": 2.2, "share_of_its_oxygens_on_Si": 0.4, "share_of_its_oxygens_on_Hf": 0.53}, "Ga": {"effective_coordination_number": 4.15, "oxygen_bond_angstrom": 1.863, "share_of_its_oxygens_on_Si": 0.06, "share_of_its_oxygens_on_Hf": 0.88}}, "Si_O_Si_bridges": 45, "oxygens_on_one_Si": 6, "O_O_bonds": 0}, "structure_from_the_learned_potentials": {"cell_angstrom": [10.5, 10.5, 29.0], "elements": "O O O Si O Si Si Si Si O O O Si O O Si O O Si O Si O O Si O Si O Si O Si O O O O O Si O O Si O Si O O O O O O Si O O O O O O O Si O Si Si Si Si O Si O O O O O Si O O O O Hf O Hf Hf O O O O O O O O O Hf Hf O O O Hf O Hf O O O O Hf O Hf O O O Hf O Hf Hf O O O O Hf Hf Hf O Hf Hf O Hf O O O Hf Hf Hf O O O Hf O Hf O O O O O O O O Hf O O O O Dy O Dy O O Dy O O Ga O Dy Ga O Ga O Ga O O O", "tags": "10100111100101111100001100001000111111010101001000010001111010110101010022122122122221112121112222212211211121221221111211112212122111212111122211111111111111111111", "positions_angstrom": [[2.819, 5.176, 10.288], [8.64, 5.703, 7.629], [1.877, 9.688, 9.181], [5.654, 4.928, 6.819], [6.681, 10.021, 8.928], [6.168, 1.049, 9.252], [0.345, 0.073, 13.73], [2.682, 6.223, 11.564], [1.566, 4.786, 9.354], [6.353, 4.644, 8.265], [8.553, 8.902, 7.51], [3.238, 2.517, 12.124], [1.719, 0.686, 8.61], [8.315, 0.658, 11.962], [9.253, 6.056, 11.586], [9.159, 9.848, 11.567], [5.011, 0.707, 10.361], [0.076, 9.784, 12.31], [2.967, 1.622, 6.04], [2.766, 3.223, 5.729], [8.082, 9.222, 9.008], [2.188, 3.916, 8.098], [7.932, 7.72, 9.677], [2.278, 1.319, 11.657], [8.873, 7.211, 5.481], [7.969, 4.474, 8.475], [9.904, 9.843, 5.469], [2.728, 4.519, 6.683], [9.402, 0.59, 14.341], [0.227, 0.651, 6.01], [0.451, 7.987, 6.851], [4.494, 1.259, 5.547], [9.017, 3.252, 11.959], [9.216, 9.929, 9.933], [8.23, 4.511, 10.003], [2.665, 8.328, 9.465], [1.692, 1.463, 10.106], [6.635, 6.648, 11.662], [8.563, 2.838, 6.088], [3.188, 10.43, 11.862], [8.208, 5.837, 6.058], [7.131, 2.044, 10.164], [2.876, 1.287, 7.635], [6.822, 2.491, 12.978], [8.455, 3.114, 7.701], [5.592, 3.574, 5.953], [1.896, 5.478, 12.728], [9.53, 8.482, 6.297], [0.432, 0.506, 7.626], [6.58, 5.996, 6.01], [1.726, 0.815, 5.348], [2.047, 7.536, 10.748], [4.114, 5.325, 6.944], [0.811, 6.047, 8.637], [7.326, 1.817, 5.672], [8.079, 7.173, 11.205], [5.398, 9.066, 12.123], [4.464, 9.812, 11.025], [5.493, 7.427, 12.544], [1.43, 6.865, 7.385], [7.768, 2.149, 11.703], [1.761, 5.754, 6.234], [9.465, 4.536, 11.023], [0.375, 4.177, 10.315], [8.563, 4.352, 5.402], [4.11, 6.726, 12.133], [5.712, 1.647, 7.786], [4.178, 8.749, 9.861], [5.797, 2.002, 6.215], [8.397, 8.512, 12.066], [2.737, 7.598, 8.015], [9.898, 2.016, 5.706], [8.223, 3.133, 21.838], [9.697, 10.132, 23.223], [3.844, 2.62, 14.791], [9.699, 3.132, 23.223], [1.86, 8.382, 22.12], [6.808, 8.316, 19.996], [0.493, 4.88, 23.591], [2.973, 6.632, 21.835], [9.544, 9.618, 17.377], [5.694, 6.634, 21.641], [8.552, 1.384, 23.651], [3.3, 4.882, 23.649], [8.221, 6.636, 21.839], [4.34, 4.818, 19.779], [5.55, 3.145, 19.571], [2.963, 8.426, 17.91], [0.492, 8.383, 23.594], [7.938, 4.764, 15.982], [5.693, 10.133, 21.642], [5.586, 10.209, 19.561], [1.12, 7.585, 17.442], [0.185, 6.758, 19.416], [0.446, 3.132, 21.635], [5.741, 1.382, 23.598], [2.975, 3.133, 21.835], [8.552, 8.385, 23.652], [4.447, 3.131, 23.225], [4.318, 1.349, 19.938], [7.11, 1.384, 22.127], [3.299, 1.383, 23.648], [5.916, 7.28, 14.066], [1.582, 8.33, 19.935], [7.112, 4.884, 22.125], [9.218, 6.686, 17.937], [5.333, 6.594, 19.508], [0.313, 10.111, 19.439], [0.444, 10.131, 21.636], [6.835, 4.93, 19.978], [0.444, 6.633, 21.636], [8.553, 4.885, 23.651], [8.0, 8.323, 18.366], [7.108, 8.384, 22.128], [1.862, 4.881, 22.12], [9.744, 3.695, 17.675], [2.989, 4.68, 18.115], [3.014, 1.359, 18.44], [9.626, 1.387, 19.287], [4.444, 10.132, 23.226], [9.548, 8.485, 19.744], [3.77, 8.611, 16.144], [9.545, 4.921, 19.798], [8.105, 4.905, 18.231], [1.861, 1.383, 22.119], [9.697, 6.633, 23.223], [6.704, 6.54, 17.96], [5.741, 4.882, 23.595], [1.255, 1.309, 13.012], [4.444, 6.631, 23.226], [5.696, 3.132, 21.641], [8.165, 10.158, 15.719], [0.155, 3.238, 14.862], [7.216, 10.273, 18.317], [3.299, 8.382, 23.647], [4.382, 8.503, 19.445], [0.492, 1.384, 23.591], [6.843, 1.445, 20.066], [8.292, 1.491, 16.512], [1.582, 1.37, 20.016], [0.184, 3.186, 19.495], [2.972, 10.133, 21.836], [8.221, 10.134, 21.839], [5.74, 8.382, 23.6], [4.518, 0.05, 17.744], [7.407, 6.807, 15.467], [6.858, 8.666, 16.518], [2.204, 3.662, 13.903], [9.094, 8.245, 15.233], [4.17, 3.035, 17.984], [8.498, 2.93, 14.921], [1.042, 9.694, 14.89], [1.568, 4.979, 19.597], [0.654, 3.716, 16.52], [2.11, 4.771, 16.259], [4.888, 1.501, 13.526], [7.987, 1.492, 18.388], [6.186, 0.176, 15.004], [0.188, 8.609, 16.168], [3.766, 6.511, 18.043], [5.222, 9.641, 16.19], [7.056, 3.124, 18.197], [1.798, 10.223, 18.033], [1.594, 2.833, 17.966]]}, "structure_after_r2SCAN": {"cell_angstrom": [10.5, 10.5, 29.0], "elements": "O O O Si O Si Si Si Si O O O Si O O Si O O Si O Si O O Si O Si O Si O Si O O O O O Si O O Si O Si O O O O O O Si O O O O O O O Si O Si Si Si Si O Si O O O O O Si O O O O Hf O Hf Hf O O O O O O O O O Hf Hf O O O Hf O Hf O O O O Hf O Hf O O O Hf O Hf Hf O O O O Hf Hf Hf O Hf Hf O Hf O O O Hf Hf Hf O O O Hf O Hf O O O O O O O O Hf O O O O Dy O Dy O O Dy O O Ga O Dy Ga O Ga O Ga O O O", "tags": "10100111100101111100001100001000111111010101001000010001111010110101010022122122122221112121112222212211211121221221111211112212122111212111122211111111111111111111", "positions_angstrom": [[2.874, 5.272, 10.21], [8.64, 5.703, 7.629], [1.818, 9.704, 9.179], [5.654, 4.928, 6.819], [6.681, 10.021, 8.928], [6.234, 1.078, 9.222], [0.373, 0.501, 13.56], [2.745, 6.333, 11.468], [1.608, 4.811, 9.342], [6.353, 4.644, 8.265], [8.553, 8.902, 7.51], [3.314, 2.764, 11.887], [1.719, 0.686, 8.61], [8.118, 0.678, 11.932], [9.323, 6.069, 11.597], [9.133, 9.979, 11.533], [5.107, 0.833, 10.377], [0.077, 10.155, 12.186], [2.967, 1.622, 6.04], [2.766, 3.223, 5.729], [8.082, 9.222, 9.008], [2.188, 3.916, 8.098], [7.97, 7.736, 9.711], [2.35, 1.541, 11.528], [8.873, 7.211, 5.481], [7.969, 4.474, 8.475], [9.904, 9.843, 5.469], [2.728, 4.519, 6.683], [9.473, 1.117, 14.12], [0.227, 0.651, 6.01], [0.451, 7.987, 6.851], [4.494, 1.259, 5.547], [9.121, 3.238, 11.884], [9.184, 10.007, 9.902], [8.291, 4.566, 9.99], [2.693, 8.4, 9.418], [1.697, 1.551, 10.02], [6.755, 6.736, 11.796], [8.563, 2.838, 6.088], [3.227, 10.635, 11.8], [8.208, 5.837, 6.058], [7.247, 2.1, 10.03], [2.876, 1.287, 7.635], [6.834, 2.818, 12.751], [8.455, 3.114, 7.701], [5.592, 3.574, 5.953], [1.9, 5.678, 12.619], [9.53, 8.482, 6.297], [0.432, 0.506, 7.626], [6.58, 5.996, 6.01], [1.726, 0.815, 5.348], [2.099, 7.644, 10.711], [4.114, 5.325, 6.944], [0.811, 6.047, 8.637], [7.326, 1.817, 5.672], [8.176, 7.221, 11.242], [5.422, 9.145, 12.008], [4.479, 9.947, 10.977], [5.505, 7.544, 12.501], [1.43, 6.865, 7.385], [7.794, 2.232, 11.598], [1.761, 5.754, 6.234], [9.538, 4.563, 10.997], [0.452, 4.191, 10.322], [8.563, 4.352, 5.402], [4.212, 6.767, 11.966], [5.712, 1.647, 7.786], [4.176, 8.938, 9.764], [5.797, 2.002, 6.215], [8.56, 8.562, 12.069], [2.737, 7.598, 8.015], [9.898, 2.016, 5.706], [8.248, 3.789, 21.463], [9.722, 10.788, 22.847], [3.86, 2.833, 14.628], [9.724, 3.788, 22.847], [1.885, 9.038, 21.744], [6.827, 8.959, 19.63], [0.518, 5.536, 23.215], [2.998, 7.288, 21.46], [9.629, 10.222, 17.102], [5.719, 7.29, 21.266], [8.577, 2.04, 23.276], [3.326, 5.538, 23.274], [8.246, 7.292, 21.464], [4.36, 5.46, 19.406], [5.56, 3.788, 19.199], [2.992, 9.03, 17.56], [0.517, 9.039, 23.218], [8.035, 5.316, 15.662], [5.718, 10.789, 21.266], [5.625, 10.849, 19.178], [1.172, 8.104, 17.148], [0.23, 7.375, 19.077], [0.471, 3.788, 21.259], [5.766, 2.038, 23.223], [3.0, 3.789, 21.459], [8.577, 9.041, 23.276], [4.472, 3.787, 22.85], [4.353, 1.991, 19.543], [7.135, 2.04, 21.751], [3.325, 2.039, 23.273], [5.761, 7.521, 14.054], [1.626, 8.973, 19.568], [7.137, 5.539, 21.75], [9.262, 7.307, 17.587], [5.372, 7.219, 19.131], [0.354, 10.745, 19.069], [0.469, 10.787, 21.26], [6.857, 5.578, 19.62], [0.469, 7.289, 21.261], [8.578, 5.541, 23.275], [8.064, 8.937, 18.063], [7.133, 9.04, 21.753], [1.887, 5.537, 21.744], [9.791, 4.322, 17.356], [3.03, 5.325, 17.723], [3.065, 1.993, 18.031], [9.663, 2.026, 18.931], [4.469, 10.788, 22.85], [9.592, 9.106, 19.427], [3.76, 9.253, 15.785], [9.581, 5.544, 19.47], [8.158, 5.519, 17.92], [1.886, 2.039, 21.744], [9.722, 7.289, 22.847], [6.765, 7.131, 17.601], [5.766, 5.538, 23.22], [1.322, 1.673, 12.843], [4.47, 7.287, 22.85], [5.721, 3.788, 21.266], [8.192, 10.75, 15.481], [0.16, 3.732, 14.57], [7.29, 10.904, 17.945], [3.324, 9.038, 23.272], [4.423, 9.138, 19.055], [0.517, 2.039, 23.215], [6.878, 2.084, 19.685], [8.308, 2.12, 16.185], [1.627, 2.019, 19.632], [0.25, 3.799, 19.139], [2.997, 10.789, 21.46], [8.246, 10.79, 21.463], [5.765, 9.038, 23.225], [4.596, 0.688, 17.371], [7.47, 7.344, 15.25], [6.887, 9.238, 16.243], [2.239, 3.874, 13.726], [9.11, 8.842, 14.976], [4.209, 3.69, 17.605], [8.512, 3.499, 14.572], [1.109, 10.168, 14.707], [1.61, 5.622, 19.21], [0.656, 4.367, 16.176], [2.174, 5.307, 15.846], [4.934, 1.826, 13.277], [8.019, 2.145, 18.057], [6.267, 0.658, 14.68], [0.195, 9.112, 15.919], [3.846, 7.135, 17.643], [5.268, 10.181, 15.883], [7.082, 3.766, 17.85], [1.858, 10.835, 17.682], [1.634, 3.458, 17.594]]}, "notes_on_the_results": {"known_limit": "Where our DFT code holds a lanthanide's 4f shell in the core, it uses pslibrary's PAW files with an added f projector. That projector was set by agreement with VASP, so a repeat in VASP isn't wholly independent. "}, "run_times": ["melt and quench of 2 cells with the learned potential PET-MAD, 64 runs (164 atoms): 2,379 to 7,115 s each on 4 vCPUs (AMD EPYC, Intel Xeon).", "r²SCAN relaxation in our DFT code, 128 runs (164 atoms): 133 to 1,207 s each on 16 vCPUs (AMD EPYC, Intel Xeon).", "HSE06 single point in our DFT code, 4 runs (164 atoms): 446 to 975 s each on 16 vCPUs (AMD EPYC, Intel Xeon)."]}